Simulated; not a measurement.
{"material": "amorphous MgAl₂O₄", "defect": "Sb in place of Al", "method": "These results are calculated by density functional theory, in the hybrid HSE06 unless a key names another functional. The film is modelled by 6 periodic cells, with no surface, which were chosen from 8 for a low energy and a wide gap. First the learned potential PET-MAD-S 1.6 quenched them from the melt at about 60 K/ps, with springs to keep hot anions from pairing. r²SCAN then aged each by keeping whichever of over 100 local disturbances lowered it, and r²SCAN+rVV10 relaxed it to zero stress. Plain r²SCAN then relaxed its atoms once more. Each site is a random Al atom of a cell. The film only relaxes about the defect, and isn't melted or annealed with it, so an impurity that was there during growth may be bonded otherwise. Our plane-wave PAW DFT code relaxed each charge at fixed volume and spin, first in r²SCAN (500 eV) from distorted starts and from the neighbouring charges' structures, and then in HSE06 (450 eV) from the best of those, at the k-point (¼, ¼, ¼), with Γ too for the band edges. Spin–orbit coupling and zero-point motion are left out. Charged cells have Kumagai and Oba's correction, and vertical levels that of Gake et al., both in our own code, with the film's dielectric constants from perturbation theory in r²SCAN, at Γ in one to three of its cells.", "known_error": "In our tests, mostly on vacancies, H and main-group guests in oxides and nitrides, a site's thermodynamic level in HSE06 moved by 0.05 eV in VASP at the same structures (root mean square), by 0.2 in a cell four times as large, and by 0.2 with 60% more starts, which moved a mean of six sites by 0.1. Most hardly moved, and a few by 1 eV or more. Those starts moved HSE06's vertical levels by 0.4 eV, and formation energies in both HSE06 and r²SCAN by 0.2, apart from two sites in Si₃N₄. Where we compared them, HSE06's gaps of such cells lay from about 1.5 eV under measured ones (SiO₂ and AlN) to about 1 over (Nb₂O₅), so whether a level near an edge is in a real film's gap isn't settled.", "check_against_measurements": "In HSE06, eleven vertical levels in amorphous oxides were 0.9 eV from measured absorption, photoemission and detrapping energies (root mean square), which misses our bar of 0.6, though an absorption also has the attraction that these leave out. The error in a change was 1.2 eV, against 2.1 for predicting none. HSE06's thermodynamic levels in two silicate glasses failed against redox potentials in melts: under 80% of pairs were in order, and changes were worse than predicting none. A melt compensates each charge and these cells don't, and the errors follow the defect's charge, by about 1 eV for each unit.", "definitions": "A level is the Fermi level at which two relaxed charges are equal in energy, whatever barrier lies between them. A vertical level keeps the atoms of its first charge, and has no attraction between electron and hole. Each method's edges are its own highest filled and lowest empty levels of the same cell with nothing added. They can be tail states, and they and the film's own traps can lie on the miscoordinated atoms that a fast quench leaves. U is the level at which a charge gains an electron less that at which it loses one. It is given only at sites where every carrier is on or beside the defect, and the spin on the Sb changes in both steps with no bond between anions made or broken, so its mean needn't be the difference of the mean levels. A carrier counts as spread if under about half of it lies in a sphere of 15 atoms' volume. So small a cell can't hold a shallow, hydrogen-like state. A state with no unpaired electron is spin-restricted. Each method has its own state of each charge, which is the lowest that it found, except that one with a spread carrier has to be 0.7 eV lower to count, and one with a carrier trapped elsewhere 0.5 eV. Charges that weren't tried can be lower, as the film itself can trap further carriers. A bond is any contact within 0.45 Å of the covalent radii's sum that no third atom bridges at over 80°. Formation energies have the Fermi level at the method's own valence edge, and exchange atoms with rhombohedral Sb and fcc Al. They leave out what the glass itself gained, where undoing the defect shows a gain. If the Sb held all the change, its formal valence would be the charge plus 3. An atom's spin or share is that in its Voronoi cell.", "charges_tried": ["+2", "+1", "0", "−1"], "site": "2 of 6", "place_angstrom": [1.57, 4.06, 5.1], "bonds_of_the_Al_that_was_there_in_r2scan": "O at 1.78, O at 1.87, O at 1.92, O at 1.95, O at 2.01 Å", "the_host_cells_atoms_by_number_of_bonds_in_r2scan": {"Al": {"4": 19, "5": 10, "6": 1}, "Mg": {"4": 4, "5": 9, "6": 2}, "O": {"3": 37, "4": 21, "5": 2}}, "structure_before_relaxing_made_from_the_r2scan_host": {"lattice_angstrom": [[10.56, -0.087, -0.079], [-0.087, 10.398, -0.064], [-0.079, -0.064, 10.537]], "positions_angstrom": {"Al1": [5.94, 4.64, 3.95], "Al2": [5.95, 8.76, 10.22], "Al3": [5.32, 10.09, 2.38], "Al4": [8.89, 0.0, 6.68], "Al5": [9.71, 3.0, 6.85], "Al6": [7.87, 10.24, 4.1], "Al7": [3.29, 1.62, 6.0], "Al8": [7.21, 6.09, 9.44], "Al9": [3.18, 3.06, 10.16], "Al10": [3.85, 9.22, 8.39], "Al11": [7.29, 5.31, 6.71], "Al12": [7.19, 7.39, 4.43], "Al13": [5.62, 9.8, 5.71], "Al14": [7.66, 0.69, 9.35], "Al15": [1.58, 4.3, 8.34], "Al16": [3.23, 5.03, 2.87], "Al17": [1.91, 7.24, 1.39], "Al18": [8.94, 4.17, 0.92], "Al19": [9.5, 0.74, 1.58], "Al20": [7.02, 2.3, 2.41], "Al21": [2.99, 9.63, 4.07], "Al22": [2.11, 7.1, 7.51], "Al23": [0.29, 9.25, 0.01], "Al24": [0.28, 5.65, 2.69], "Al25": [8.62, 8.23, 8.34], "Al26": [1.85, 6.88, 4.58], "Al27": [1.07, 2.92, 1.7], "Al28": [1.96, 0.83, 8.61], "Al29": [5.17, 1.2, 8.77], "Mg30": [10.23, 6.02, 9.62], "Mg31": [6.69, 2.31, 6.57], "Mg32": [3.83, 2.1, 2.9], "Mg33": [4.25, 4.38, 7.03], "Mg34": [10.3, 2.08, 9.4], "Mg35": [4.41, 6.1, 9.24], "Mg36": [8.94, 4.28, 4.41], "Mg37": [4.57, 6.79, 5.51], "Mg38": [6.35, 3.65, 9.91], "Mg39": [0.56, 1.37, 4.51], "Mg40": [9.75, 6.82, 6.17], "Mg41": [5.39, 6.77, 1.65], "Mg42": [0.98, 9.42, 6.35], "Mg43": [2.75, 0.15, 0.73], "Mg44": [10.33, 8.89, 3.32], "O45": [0.87, 0.31, 9.89], "O46": [1.13, 6.06, 8.43], "O47": [6.85, 2.01, 8.51], "O48": [5.71, 8.7, 1.39], "O49": [0.41, 5.51, 4.59], "O50": [5.92, 5.77, 0.06], "O51": [4.77, 2.57, 9.85], "O52": [8.52, 5.19, 10.15], "O53": [1.61, 4.31, 2.65], "O54": [6.11, 6.34, 3.42], "O55": [0.61, 6.15, 0.96], "O56": [1.29, 9.89, 4.38], "O57": [5.68, 4.97, 5.69], "O58": [5.03, 10.1, 7.43], "O59": [9.62, 1.39, 7.53], "O60": [6.12, 9.73, 3.87], "O61": [10.45, 3.32, 0.46], "O62": [2.68, 2.33, 1.16], "O63": [8.12, 0.9, 2.69], "O64": [4.63, 2.36, 6.94], "O65": [4.52, 8.06, 9.48], "O66": [2.53, 2.45, 4.56], "O67": [10.39, 3.8, 8.21], "O68": [9.96, 8.0, 9.45], "O69": [9.0, 1.08, -0.07], "O70": [9.61, 8.75, 6.77], "O71": [0.25, 1.66, 2.55], "O72": [1.13, 7.42, 6.07], "O73": [-0.03, 3.13, 5.34], "O74": [9.53, 0.26, 4.97], "O75": [7.96, 9.85, 8.13], "O76": [8.36, 6.48, 7.75], "O77": [3.07, 4.66, 9.46], "O78": [8.13, 3.71, 6.42], "O79": [8.14, 6.05, 5.21], "O80": [3.52, 0.34, 9.36], "O81": [7.22, 0.48, 5.85], "O82": [3.3, 7.98, 4.54], "O83": [6.11, 8.03, 5.73], "O84": [5.53, 1.43, 2.25], "O85": [2.94, 5.44, 4.57], "O86": [2.28, 4.03, 6.73], "O87": [1.94, 0.85, 6.87], "O88": [2.26, 8.82, 7.86], "O89": [4.11, 0.25, 5.17], "O90": [1.86, 2.53, 9.07], "O91": [3.5, 10.23, 2.47], "O92": [10.05, 9.51, 1.48], "O93": [7.49, 3.19, 0.99], "O94": [1.05, 7.36, 3.04], "O95": [9.29, 4.79, 2.52], "O96": [6.24, 5.06, 8.22], "O97": [1.91, 8.72, 0.55], "O98": [3.41, 6.4, 1.8], "O99": [7.15, 3.38, 3.81], "O100": [6.13, 0.09, 10.0], "O101": [7.28, 7.84, 9.6], "O102": [3.73, 6.42, 7.29], "O103": [4.6, 3.99, 2.98], "O104": [8.44, 8.5, 3.86], "Sb105": [1.57, 4.06, 5.1]}}, "gap_in_hse06_ev": 5.35, "gap_in_r2scan_ev": 4.29, "levels": [{"charges": "+2/+1", "above_valence_edge_in_hse06_ev": 3.07, "below_conduction_edge_in_hse06_ev": 2.28, "above_valence_edge_in_r2scan_ev": 2.15}, {"charges": "+1/0", "above_valence_edge_in_hse06_ev": 2.39, "below_conduction_edge_in_hse06_ev": 2.96, "above_valence_edge_in_r2scan_ev": 1.59}, {"charges": "0/−1", "above_valence_edge_in_hse06_ev": 4.15, "below_conduction_edge_in_hse06_ev": 1.2, "above_valence_edge_in_r2scan_ev": 3.34}, {"charges": "+2/0", "above_valence_edge_in_hse06_ev": 2.73, "below_conduction_edge_in_hse06_ev": 2.62, "above_valence_edge_in_r2scan_ev": 1.87}], "vertical_levels": [{"from_charge": "+2", "to_charge": "+1", "above_valence_edge_in_hse06_ev": 4.85, "below_conduction_edge_in_hse06_ev": 0.5}, {"from_charge": "+1", "to_charge": "+2", "above_valence_edge_in_hse06_ev": 1.05, "below_conduction_edge_in_hse06_ev": 4.3}, {"from_charge": "+1", "to_charge": "0", "above_valence_edge_in_hse06_ev": 4.08, "below_conduction_edge_in_hse06_ev": 1.27}, {"from_charge": "0", "to_charge": "+1", "above_valence_edge_in_hse06_ev": 0.78, "below_conduction_edge_in_hse06_ev": 4.57}, {"from_charge": "0", "to_charge": "−1", "above_valence_edge_in_hse06_ev": 6.16, "below_conduction_edge_in_hse06_ev": -0.81, "notes_on_hse06": ["Here it lies within the conduction band."]}, {"from_charge": "−1", "to_charge": "0", "above_valence_edge_in_hse06_ev": 2.37, "below_conduction_edge_in_hse06_ev": 2.98}], "u_by_charge_in_hse06_ev": {"+1": -0.68, "0": 1.76}, "states_in_hse06": [{"charge": "+2", "unpaired_electrons": 0, "lowest_of_the_charges_tried_at_fermi_levels": "below 2.73 eV", "formation_energy_in_r2scan_ev": 2.41, "correction_included_in_hse06_ev": 1.24, "bonds_of_the_added_Sb": "O at 1.90, O at 1.95, O at 1.98, O at 2.00, O at 2.02, O at 2.11 Å", "unpaired_electrons_tried_in_either_method": [0], "starts": {"HSE06": 1, "r²SCAN": 8}, "largest_force_ev_per_angstrom": 0.049, "relaxed_positions_of_atoms_that_moved_over_0.15_angstrom": {"Al9": [3.27, 3.21, 10.17], "Al10": [3.84, 9.23, 8.22], "Al16": [3.1, 4.78, 2.61], "Al17": [1.77, 7.09, 1.37], "Al24": [0.06, 5.71, 2.77], "Al26": [2.0, 7.1, 4.5], "Mg33": [4.32, 4.42, 7.2], "Mg36": [8.73, 4.34, 4.44], "Mg43": [3.57, -0.85, 0.54], "O45": [0.75, 0.3, 9.73], "O48": [5.41, 8.76, 1.29], "O49": [0.05, 5.46, 4.73], "O53": [1.3, 4.29, 2.93], "O55": [0.48, 6.01, 1.02], "O62": [2.77, 3.2, 1.34], "O65": [4.43, 8.19, 9.49], "O73": [-0.09, 2.98, 5.36], "O77": [3.25, 4.65, 9.18], "O82": [3.45, 8.05, 4.42], "O85": [2.79, 5.48, 4.42], "O90": [1.9, 2.58, 9.23], "O95": [9.11, 4.83, 2.54], "O97": [1.87, 8.56, 0.51], "O98": [3.28, 6.26, 1.71], "O103": [4.53, 3.97, 3.12]}}, {"charge": "+1", "unpaired_electrons": 1, "carriers": "on or beside the defect", "formation_energy_in_r2scan_ev": 4.57, "correction_included_in_hse06_ev": 0.45, "bonds_of_the_added_Sb": "O at 1.93, O at 2.01, O at 2.06, O at 2.17, O at 2.22 Å", "atoms_with_most_spin": [{"atom": "Sb105", "spin": 0.32}, {"atom": "O66", "spin": 0.17, "from_the_added_atom_angstrom": 2.2, "bonds": "Al at 1.83, Mg at 2.14, Sb at 2.17, Mg at 2.24 Å"}, {"atom": "O49", "spin": 0.12, "from_the_added_atom_angstrom": 2.1, "bonds": "Al at 1.95, Sb at 2.06, Mg at 2.17, Mg at 2.33 Å"}, {"atom": "O85", "spin": 0.1, "from_the_added_atom_angstrom": 2.2, "bonds": "Al at 1.78, Al at 1.78, Sb at 2.22, Mg at 2.29 Å"}], "other_minima": [{"uncorrected_energy_over_this_in_hse06_ev": 0.09, "unpaired_electrons": 1}], "unpaired_electrons_tried_in_either_method": [1], "starts": {"HSE06": 2, "r²SCAN": 15}, "largest_force_ev_per_angstrom": 0.009, "relaxed_positions_of_atoms_that_moved_over_0.15_angstrom": {"Al26": [1.99, 7.15, 4.54], "Mg33": [4.37, 4.38, 7.15], "O49": [0.14, 5.5, 4.61], "O66": [2.58, 2.22, 4.57], "O73": [-0.14, 2.99, 5.4], "O82": [3.44, 8.11, 4.55], "O85": [2.95, 5.65, 4.49]}}, {"charge": "0", "unpaired_electrons": 0, "carriers": "on or beside the defect", "lowest_of_the_charges_tried_at_fermi_levels": "above 2.73 eV and below 4.15 eV", "formation_energy_in_r2scan_ev": 6.16, "bonds_of_the_added_Sb": "O at 2.05, O at 2.06, O at 2.09, O at 2.49 Å", "unpaired_electrons_tried_in_either_method": [0, 2], "starts": {"HSE06": 1, "r²SCAN": 22}, "largest_force_ev_per_angstrom": 0.007, "relaxed_positions_of_atoms_that_moved_over_0.15_angstrom": {"Al7": [3.29, 1.8, 6.19], "Al15": [1.67, 4.18, 8.46], "Al21": [3.02, 9.91, 4.17], "Al24": [0.15, 5.79, 2.71], "Al26": [2.08, 7.28, 4.54], "Mg33": [4.46, 4.35, 7.24], "Mg36": [8.82, 4.42, 4.31], "Mg40": [9.7, 6.89, 5.87], "O49": [-0.16, 5.83, 4.46], "O53": [1.55, 4.47, 2.7], "O55": [0.53, 6.3, 0.99], "O64": [4.76, 2.31, 7.11], "O67": [10.52, 3.67, 8.11], "O73": [-0.2, 3.07, 5.32], "O79": [7.95, 6.08, 5.22], "O82": [3.46, 8.35, 4.78], "O85": [3.13, 5.88, 4.42], "O86": [2.58, 3.6, 6.95], "O89": [4.18, 0.57, 5.17], "O90": [1.91, 2.49, 9.22], "O94": [1.18, 7.49, 3.05], "O98": [3.42, 6.43, 1.65], "Sb105": [1.52, 4.18, 5.28]}}, {"charge": "−1", "unpaired_electrons": 1, "carriers": "on or beside the defect", "lowest_of_the_charges_tried_at_fermi_levels": "above 4.15 eV", "formation_energy_in_r2scan_ev": 9.49, "correction_included_in_hse06_ev": -0.05, "bonds_of_the_added_Sb": "O at 2.10, O at 2.11, O at 2.25 Å", "atoms_with_most_spin": [{"atom": "Sb105", "spin": 0.58}], "unpaired_electrons_tried_in_either_method": [1], "starts": {"HSE06": 1, "r²SCAN": 17}, "largest_force_ev_per_angstrom": 0.011, "relaxed_positions_of_atoms_that_moved_over_0.15_angstrom": {"Al1": [5.82, 4.72, 4.0], "Al7": [3.3, 1.87, 6.19], "Al12": [7.06, 7.47, 4.41], "Al15": [1.69, 4.15, 8.33], "Al16": [3.13, 5.28, 2.94], "Al21": [3.01, 10.33, 4.31], "Al24": [0.16, 5.83, 2.63], "Al26": [2.15, 7.8, 4.49], "Mg33": [4.41, 4.36, 7.26], "Mg36": [8.77, 4.43, 4.27], "Mg39": [0.48, 1.52, 4.48], "Mg40": [9.64, 7.03, 5.71], "O46": [1.23, 5.91, 8.47], "O49": [-0.19, 5.81, 4.42], "O51": [4.83, 2.48, 10.02], "O52": [8.5, 5.1, 10.01], "O53": [1.53, 4.54, 2.58], "O55": [0.5, 6.34, 0.92], "O56": [1.36, 9.6, 4.44], "O60": [6.18, 9.58, 3.85], "O64": [4.74, 2.32, 7.25], "O66": [2.47, 1.77, 4.48], "O67": [10.5, 3.7, 8.12], "O73": [-0.26, 3.21, 5.29], "O77": [3.2, 4.55, 9.39], "O78": [7.99, 3.71, 6.47], "O79": [7.93, 6.07, 5.2], "O82": [3.63, 8.72, 4.98], "O85": [3.11, 6.27, 4.36], "O86": [2.59, 3.52, 6.82], "O87": [2.07, 0.75, 6.94], "O89": [4.48, 0.75, 5.22], "O94": [1.16, 7.47, 2.99], "O95": [9.24, 4.81, 2.36], "O98": [3.4, 6.41, 1.6], "O99": [7.05, 3.49, 3.74], "O103": [4.37, 4.09, 3.17], "Sb105": [1.28, 4.64, 5.37]}}]}